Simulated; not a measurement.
{"formula": "TaRu3", "space_group": "Pm-3m", "property": "orbital make-up of the electronic states", "method": {"name": "r²SCAN, with Löwdin's projections of the states", "program": "our DFT code", "known_error": "In our tests on 61 crystals, our DFT code and VASP agreed within 0.05 eV on a centre and 1 point on a share nine times in ten, but another choice of orbitals often changes a share by 10 to 60% of itself, and typically moves a centre by 0.1 eV, or by 0.3 for an early metal's d and 0.7 for a metal's p."}, "notes": ["Our DFT code projects the states on free atoms' orbitals, made orthogonal by Löwdin's method, and our own script averages over energy, so counts and shares are approximate.", "A shell's centre is the mean energy of the middle 80% of its filled states, over all its element's atoms, and its marks are the means around their 10% and 90% points. Its count includes its share of the bonds, so a formally empty shell has one too.", "Energies are from the Fermi level, and states are counted down to −12 eV, or −17 for Ta 5d. A shell may have gaps between its marks, so its centre is a mean and needn't be a level. Weight in a distant band can pull a mark far out, and the centre too.", "Densities of states are of both spins, and are converged to about 5%, except beside narrow peaks and in dips. Those at the Fermi level are averaged over about 0.1 eV, so beside a steep edge they take in its tail.", "The rest of the states lies in shells that aren't named, such as most elements' outer s, or in no orbital, as between the atoms. Most metals' empty p shells aren't projected on, so their neighbours' counts and shares take in part of that weight.", "These states are calculated without spin–orbit coupling, which would split Ta 5d."], "structure": {"cell": {"a": 3.872}, "sites": [["Ta", "1a", 0, 0, 0], ["Ru", "3c", 0, 0.5, 0.5]], "relaxed_in": "r²SCAN", "starting_structure": "a calculated one from the Materials Project"}, "values": {"filled_shells": {"Ta 5d": {"electrons_per_atom": 3.8, "centre_eV": -2.87, "lower_mark_eV": -5.1, "upper_mark_eV": -0.6}, "Ru 4d": {"electrons_per_atom": 7.2, "centre_eV": -2.66, "lower_mark_eV": -4.9, "upper_mark_eV": -0.6}}, "states_at_the_fermi_level_per_eV_per_atom": 1.02, "mean_states_per_eV_per_atom_in_ranges_from_the_fermi_level": {"−1.5 to 0 eV": 1.3, "−0.3 to 0 eV": 1.19, "0 to 0.3 eV": 1.01, "0 to 1.5 eV": 0.61}, "shares_at_the_fermi_level_percent": {"Ru 4d": 76, "Ta 5d": 13, "the rest": 12}, "states_at_the_fermi_level_per_eV_per_atom_of_its_element": {"Ta 5d": 0.52, "Ru 4d": 1.03}}, "ground_state": {"method": "r²SCAN", "program": "our DFT code", "energy_above_hull_meV_per_atom": 65, "magnetic_order": "none"}, "notes_on_the_results": {"notes": ["Within 1.5 eV of the Fermi level the density of states, per eV and atom and averaged over about 0.1 eV, is highest (2.04) at the lower end of that range. Within 1.5 eV of the Fermi level it is lowest (0.35) at +1.10 eV."]}, "run_times": {"this_property": ["Our DFT code, r²SCAN single point with density of states (4 atoms, 9×9×9 k-mesh, 17×17×17 k-mesh for the density of states): 9 s on 4 vCPUs (AMD EPYC)."]}}